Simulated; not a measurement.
{"formula": "BiGaO3", "space_group": "Pcca", "property": "Seebeck coefficient against doping and temperature", "of": {"carriers": "electrons"}, "method": {"name": "Boltzmann equation at a constant relaxation time, on HSE06's bands with spin–orbit coupling, as our own script fitted them to its levels and r²SCAN's", "program": "The DFT code and BoltzTraP2 26.3.1", "known_error": "In our only tests with gaps over 1 eV in r²SCAN, on three oxides and TiCoSb, whose gaps reach 2.2 eV, it fell short of all 14 measured coefficients, typically by a third. Our checks add no k-points between the lines that a note describes, so a value can occasionally be off by several times what they show, above all where many bands cross near an edge, as in a supercell."}, "notes": ["Each mass is that of one parabolic band with as many electrons and the same conductivity or Seebeck coefficient.", "The values without an axis are for grains of all orientations side by side.", "While one sign of carrier conducts, the coefficient depends on how the relaxation time changes with energy, and not on its length. The second set of values has scattering in proportion to the density of states, which in doped crystals missed measurements by more, nearly always falling short, and sometimes had the wrong sign.", "The highest power factor is sought among the dopings of 10¹⁷ to 10²¹ per cm³ that give the coefficient the carriers' own sign, and leave the Fermi level within 0.5 eV of the gap.", "Doping only moves the Fermi level in the static crystal's bands, which is crude at 10²¹ per cm³. Phonon drag and polarons are left out, and whether the crystal can be so doped or so heated isn't calculated.", "The remaining notes are on the crystal's structure and ground state.", "The measured crystal that matches it was made under high pressure, and may be only metastable at normal pressure.", "With spin–orbit coupling a gap in r²SCAN is usually too narrow, so it needn't be nearer the real one than the gap without."], "caution": "The crystal's structure or ground state is in some doubt; see the notes after the results.", "structure": {"cell": {"a": 5.433, "b": 5.14, "c": 9.969}, "sites": [["Bi", "4d", 0.25, 0, 0.1106], ["Ga", "4e", 0.25, 0.5, 0.3573], ["O", "4c", 0, 0.3624, 0.25], ["O", "8f", 0.0973, 0.2311, 0.9479]], "relaxed_in": "r²SCAN", "starting_structure": "a measured one from the Crystallography Open Database"}, "values": {"net_doping_per_cm3": [1e+18, 1e+19, 1e+20, 1e+21], "seebeck_coefficient_microvolt_per_K": {"300 K": [-370, -183, -54, null], "600 K": [-461, -267, -103, null], "900 K": [-515, -319, -142, null]}, "seebeck_coefficient_with_scattering_by_density_of_states_microvolt_per_K": {"300 K": [-325, -142, -30, null], "600 K": [-411, -218, -63, null], "900 K": [-461, -266, -93, null]}, "seebeck_coefficient_by_axis_microvolt_per_K": {"a": {"300 K": [-371, -184, -55, null], "600 K": [-462, -268, -104, null], "900 K": [-517, -321, -144, null]}, "b": {"300 K": [-369, -181, -52, null], "600 K": [-458, -263, -98, null], "900 K": [-509, -313, -134, null]}, "c": {"300 K": [-371, null, -55, null], "600 K": [-463, -269, -105, null], "900 K": [-519, -323, -146, null]}}, "conductivity_over_relaxation_time_1e18_per_ohm_m_s": {"300 K": [0.072, 0.71, 6.5, null], "600 K": [0.068, 0.68, 6.3, null], "900 K": [0.065, 0.64, 6.0, null]}, "conductivity_over_relaxation_time_by_axis_1e18_per_ohm_m_s": {"a": {"300 K": [0.078, 0.78, 7.2, null], "600 K": [0.075, 0.75, 7.0, null], "900 K": [0.072, 0.72, 6.8, null]}, "b": {"300 K": [0.066, 0.65, 5.7, null], "600 K": [0.062, 0.61, 5.5, null], "900 K": [0.058, 0.57, 5.2, null]}, "c": {"300 K": [0.07, null, 6.5, null], "600 K": [0.067, 0.67, 6.3, null], "900 K": [0.065, 0.64, 6.1, null]}}, "fermi_level_above_the_conduction_band_bottom_eV": {"300 K": [-0.04, 0.03, 0.19, null], "600 K": [-0.15, -0.02, 0.18, null], "900 K": [-0.27, -0.09, 0.15, null]}, "conductivity_mass_in_electron_masses": {"300 K": [0.39, 0.4, 0.44, null], "600 K": [0.41, 0.42, 0.45, null], "900 K": [0.43, 0.44, 0.47, null]}, "seebeck_mass_in_electron_masses": {"300 K": [0.38, 0.38, 0.39, null], "600 K": [0.39, 0.39, 0.4, null], "900 K": [0.4, 0.4, 0.41, null]}, "highest_power_factor_over_relaxation_time_1e10_W_per_m_K2_s": {"300 K": 2.5, "600 K": 6.9, "900 K": 12}, "doping_at_that_power_factor_per_cm3": {"300 K": 2e+19, "600 K": 6e+19, "900 K": 1e+20}, "seebeck_coefficient_at_that_power_factor_microvolt_per_K": {"300 K": -132, "600 K": -137, "900 K": -139}, "gap_of_these_bands_eV": 2.91}, "ground_state": {"method": "r²SCAN", "program": "dft", "energy_above_hull_meV_per_atom": 16, "magnetic_order": "none"}, "notes_on_the_results": {"notes": ["The bands are r²SCAN's, corrected by a fit to HSE06's own levels at 38 k-points. Near the edges the fit misses a point that is left out of it by about 2 meV, on average.", "The bands have a gap of 2.91 eV.", "Within 0.3 eV of their bottom, the conduction bands have minima at the zone-boundary point k = (0, 0.5, 0) (one valley). Here k is in the reciprocal axes of the conventional cell. Valleys with a barrier of under 15 meV between them count as one. Where two bands cross, the interpolation can make the crossing look like a valley.", "The sums count the calculated bands' states within 1.2 eV of the band edges, with BoltzTraP2's limit on the Fermi function's argument (fd._FD_XMAX) set to 60. For the second set, our script finds the mean squared velocity at each energy in bins of 0.005 meV, on up to eight randomly shifted k-meshes.", "BoltzTraP2 interpolated the bands from 440 k-points that symmetry leaves distinct, and misses further points near the edges by about 1 meV. The crystal's lattice planes lie up to 10.0 Å apart, so each k-point near a band edge was put on a line of 12 across the zone, at right angles to those planes. As a check, the sums were repeated with lines of half as many, and with a Fourier series that is smoother from one line to the next, each time with other random shifts. That changes the given tables of Seebeck coefficients and conductivities by 4% or less, with a coefficient's size taken as at least 86 μV/K and at most 500. Any that it changes by over 5%, or doesn't give, is null, as is an axis's coefficient wherever its conductivity is. So is any mass or power factor that rests on one, or itself changes by over 10%, or whose best doping isn't settled.", "A Seebeck coefficient is also null where the Fermi level would lie over 0.5 eV beyond the gap, which wasn't calculated.", "The remaining notes are on the crystal's structure and ground state.", "Only estimates put some other structures of this formula higher, so one may still be lower. They rest partly on a stored DFT result in the DFT code's r²SCAN+rVV10, shifted by a fit to the scale of the DFT code's r²SCAN, and partly on a structure that a learned potential relaxed, and DFT didn't.", "Without spin–orbit coupling, a wide gap in r²SCAN of an oxide of Bi is typically within about 10% of the measured edge of absorption."]}, "run_times": {"this_property": ["r²SCAN+SOC single point with band energies, 10 runs (20 atoms, 36 k-points): from 15 s (bands at 8 k-points) to 46 s (bands at 68 k-points) on 16 vCPUs, summing to 5.5 min.", "Gaussian-process model of a hybrid's correction to the bands, 3 runs: 2 s each on 4 vCPUs (AMD EPYC), summing to 6 s.", "HSE06+SOC single point with band energies, 4 runs (20 atoms, 18 k-points, light settings): from 85 s (bands at 6 k-points) to 1.8 min (bands at 9 k-points) on 32 vCPUs (AMD EPYC), summing to 6.5 min.", "BoltzTraP2, band interpolation and Boltzmann transport, 3 runs (20 atoms, 6 bands): from 14 s to 15 s (both of those: 440 irreducible k-points) on 4 vCPUs (AMD EPYC), summing to 44 s.", "BoltzTraP2, band interpolation and search for valleys (20 atoms, 6 bands, 175 irreducible k-points): 3 s on 4 vCPUs (AMD EPYC).", "Together these used 5.0 vCPU-hours."]}}